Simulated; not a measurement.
{"formula": "GaN", "space_group": "P6_3mc", "property": "a dopant's or impurity's charge states, levels and formation energy", "of": {"defect": "Ba on Ga's site"}, "series": ["Guests on Ga's site in GaN (P6_3mc)", "Ba on Ga's site in different crystals"], "results": {"r²SCAN": {"method": {"name": "r²SCAN supercell at one k-point, searched from several starting structures in PBEsol, corrected for its size, and set against HSE06's band edges, with the energies of the states that are stable or nearly so from a larger supercell of 140 atoms", "program": "VASP 6.6.1 for the supercells and the alignment of the band edges, and our DFT code for the host's permittivities, gap in HSE06 and competing phases, with our own scripts for the search, the relaxations and the size correction", "known_error": "As it's run here, 23 levels of single acceptors were 0.20 eV from measured ones on average, or 48% of their mean depth, and mostly too deep. It gave no value for 1 more, which may be the harder ones. The tests of the method as it's run here weren't blind: the calculation, and our rules for which values count, were refined after results on those cases had been seen, though nothing was fitted to them. With earlier builds and no larger supercell, a blind test missed our pass mark on 15 acceptors, whose depths were 0.20 eV from measured ones on average (75% of the mean depth), and mostly too large. Formation energies were checked only for 8 interstitial 3d metals in Si, and were 0.43 eV (16%) from measured ones on average, and mostly too low.", "formation_energies": "They are VASP's, all lowered by 0.07 eV, which is our DFT code's difference from it on single points at a charge of −1, each with its own elements. That is because VASP's PAW files here are lighter."}, "values": {"host_band_gap_in_HSE06_eV": 3.21, "stable_charges": [1, 0, -1], "transition_levels": [{"charges": "+1/0", "above_valence_band_eV": 0.68, "below_conduction_band_eV": 2.54}, {"charges": "0/-1", "above_valence_band_eV": 1.2, "below_conduction_band_eV": 2.02}], "formation_energy_with_fermi_level_at_valence_band_top_eV": {"+1": 5.17, "0": 5.84, "-1": 7.04}, "formation_energy_with_fermi_level_in_mid_gap_eV": 5.43, "growth_for_these_energies": {"favours_the_defect": "most", "chemical_potentials_from_elements_at_0_K_eV": {"Ba": -1.44, "Ga": -0.27}, "in_equilibrium_with": ["N₂ gas at 1000 K and 1 bar", "solid BaGa₄ from the Materials Project"]}, "unpaired_electrons": {"+1": null, "0": 1, "-1": 0}, "capture_of_a_carrier": {"charge_before": 0, "captures": "electron", "zero_phonon_line_eV": 2.02, "relaxation_energy_eV": 0.51, "mean_phonon_energy_meV": 46, "huang_rhys_factor": null, "classical_barrier_to_nonradiative_capture_eV": 1.13, "emission_peak_if_radiative_eV": 1.51, "emission_width_at_300_K_eV": 0.43}}, "bader_charges": {"method": "Bader's partition of r²SCAN's density in our DFT code, on VASP's structures and spins, in units of e. They are usually much smaller than formal charges.", "by_the_cell's_charge": {"+1": {"guest": 1.4, "atom_that_it_replaces": 1.67, "nearest_neighbours": [{"element": "N", "count": 4, "mean_charge": -1.52, "in_the_perfect_crystal": -1.67}]}, "0": {"guest": 1.35, "atom_that_it_replaces": 1.67, "nearest_neighbours": [{"element": "N", "count": 4, "mean_charge": -1.61, "in_the_perfect_crystal": -1.67}]}, "−1": {"guest": 1.29, "atom_that_it_replaces": 1.67, "nearest_neighbours": [{"element": "N", "count": 4, "mean_charge": -1.71, "in_the_perfect_crystal": -1.67}]}}}, "second_code": {"method": "Our DFT code repeated the stable states in r²SCAN as single points on VASP's structures and spins, with its own PAW files and its own energies of the elements. It then searched each for a lower electronic state, with the spin free and the atoms held. The structures, the band edges, any change in a larger supercell and any hydrogen-like estimate are taken from the first calculation, so those aren't checked.", "levels_above_valence_band": {"(+1/0)": {"VASP_eV": 0.68, "dft_eV": 0.68, "difference_as_percent_of_the_gap": 0.2}, "(0/−1)": {"VASP_eV": 1.2, "dft_eV": 1.19, "difference_as_percent_of_the_gap": -0.3}}, "formation_energy_from_the_elements_in_mid_gap": {"VASP_eV": 4.34, "dft_eV": 4.26, "difference_as_percent": -1.7}, "search_by_charge": {"+1": "It found no state more than 0.05 eV lower.", "0": "It found no state more than 0.05 eV lower.", "−1": "It found no state more than 0.05 eV lower."}}, "g0w0": {"method": "Our DFT code ran G₀W₀ from r²SCAN, without spin–orbit coupling, on the host's own cell, with a k-mesh of 5×5×3, and on the defect's closed shells, with the supercell's 72 sites and one k-point. A closed shell's quasiparticle gives the level with the atoms held, and our own code corrects that for the cell's size, taking its charge as a point. VASP's energy of the relaxation that follows is added where an electron leaves, and subtracted where one arrives. A level that takes several electrons at once is the mean of its steps. These levels weren't converged in the cell's size or checked against measurements, and a d or f level can depend strongly on the functional from which G₀W₀ starts.", "host's_gap_eV": 3.54, "levels": {"(0/−1)": {"r²SCAN's_level_as_percent_of_HSE06's_gap": 37, "G₀W₀'s_level_above_its_valence_band_eV": 1.13, "as_percent_of_its_gap": 32, "steps": [{"from_charge": -1, "to_charge": 0, "G₀W₀'s_level_with_the_atoms_held_eV": 0.99, "r²SCAN's_relaxation_energy_in_the_first_supercell_eV": 0.39, "change_in_a_larger_supercell_eV": -0.25}]}}}}, "HSE06": {"method": {"name": "HSE06 supercell at one k-point, with the atoms relaxed from where r²SCAN left them after a search in PBEsol, and corrected for its size, with r²SCAN's changes of energy in a larger supercell of 140 atoms", "program": "Our DFT code, after the semilocal runs in VASP 6.6.1, with our own scripts for the search, the relaxations and the size correction", "known_error": "As it's run here, 22 levels of single acceptors were 0.12 eV from measured ones on average, or 29% of their mean depth. It gave no value for 2 more, which may be the harder ones. The tests of the method as it's run here weren't blind: the calculation, and our rules for which values count, were refined after results on those cases had been seen, though nothing was fitted to them."}, "values": {"host_band_gap_eV": 3.21, "stable_charges": [1, 0, -1], "transition_levels": [{"charges": "+1/0", "above_valence_band_eV": 0.48, "below_conduction_band_eV": 2.73}, {"charges": "0/-1", "above_valence_band_eV": 1.02, "below_conduction_band_eV": 2.19}], "capture_of_a_carrier": {"charge_before": 0, "captures": "electron", "zero_phonon_line_eV": 2.19, "relaxation_energy_eV": 0.67, "mean_phonon_energy_meV": 51, "huang_rhys_factor": 13.2, "classical_barrier_to_nonradiative_capture_eV": 0.86, "emission_peak_if_radiative_eV": 1.52, "emission_width_at_300_K_eV": 0.5}}}, "DD-RSH-CAM": {"method": {"name": "DD-RSH-CAM supercell at one k-point, with the atoms relaxed from where r²SCAN left them after a search in PBEsol, and corrected for its size, with r²SCAN's changes of energy in a larger supercell of 140 atoms", "program": "Our DFT code, after the semilocal runs in VASP 6.6.1, with our own scripts for the search, the relaxations and the size correction", "known_error": "As it's run here, 20 levels of single acceptors were 0.53 eV from measured ones on average, or 122% of their mean depth, and mostly too deep. We count that as a miss. It gave no value for 4 more, which may be the harder ones. The tests of the method as it's run here weren't blind: the calculation, and our rules for which values count, were refined after results on those cases had been seen, though nothing was fitted to them."}, "values": {"host_band_gap_eV": 3.63, "stable_charges": [1, 0, -1], "transition_levels": [{"charges": "+1/0", "above_valence_band_eV": 0.97, "below_conduction_band_eV": 2.67}, {"charges": "0/-1", "above_valence_band_eV": 1.48, "below_conduction_band_eV": 2.15}]}}}, "formation_energy_from_the_elements_in_mid_gap": {"about": "The guest comes from its element at 0 K, and any atom that it replaces returns to its own, so no compound limits their chemical potentials. The Fermi level is in the middle of HSE06's gap, and each method has its own lowest charge there. The elements have r²SCAN's structures and magnetic orders in each method, but for weak moments and moves worth under 0.05 eV, and any change that r²SCAN found in a larger supercell is added in each. Unless it's noted otherwise, the r²SCAN and rev-vdW-DF2 values are VASP's, shifted by our DFT code's difference from it on single points in r²SCAN. The HSE06 value comes from the same code and supercells as its levels, with no dispersion forces. The rev-vdW-DF2 value comes from single points in VASP on r²SCAN's structures and spins, at each charge within 0.5 eV of the lowest in r²SCAN. HSE06's and rev-vdW-DF2's formation energies haven't been checked against measurements.", "r²SCAN": {"program": "VASP, shifted towards our DFT code", "charge": -1, "energy_eV": 4.26}, "HSE06": {"program": "our DFT code", "charge": -1, "energy_eV": 4.44, "by_charge_with_fermi_level_at_valence_band_top_eV": {"+1": 4.55, "0": 5.03, "−1": 6.05}}, "rev-vdW-DF2": {"program": "VASP, shifted towards our DFT code", "charge": -1, "energy_eV": 3.97}, "agreement": {"on_the_sign": "they agree", "spread_eV": 0.47, "spread_as_percent_of_the_mean_size": 11}}, "explaining_quantities": {"about": "These are for the first supercell, and the charges that came out stable, except those whose energy is only an estimate. Each functional relaxes from the last one's structure, and stops once it's predicted to gain under 8 meV more (16 in r²SCAN, after its first step), so distances may be a few hundredths of an Å off its own minimum, or still the last one's. One k-point can split bonds that should be equal, by as much as 6% for a soft centre in a narrow gap, and so a splitting of that size doesn't show a real distortion. A guest's move off its site may be false too. Orbitals are Kohn–Sham ones at the supercell's one k-point, which misses the band edges, and count from that functional's own valence-band top with no correction for the cell's charge, so they aren't transition levels. The nearest atoms needn't all be bonded.", "host_band_edges_on_r²SCAN's_structure_with_the_mean_potentials_aligned": {"r²SCAN": {"valence_band_top_eV": 0.0, "conduction_band_bottom_eV": 2.33}, "HSE06": {"valence_band_top_eV": -0.56, "conduction_band_bottom_eV": 2.65}}, "host_static_permittivity_in_r²SCAN_principal_values": [9.6, 9.6, 10.6], "r²SCAN": {"moments_and_shares": "within VASP's atomic spheres", "nearest_atoms_of_the_replaced_atom_Å": {"N": [1.95, 1.95, 1.95, 1.95]}, "by_charge": {"+1": {"is_settled": false, "nearest_atoms_Å": {"N": [2.39, 2.41, 2.42, 2.42]}, "guest_off_its_site_Å": 0.16, "largest_move_of_a_host_atom_Å": 0.54, "the_cell's_moment_μB": 2, "moment_on_the_guest_μB": 0.1, "highest_filled_orbital": {"eV": 0.17, "percent_on_the_guest": 7}, "lowest_empty_orbital": {"eV": 0.44, "percent_on_the_guest": 9}}, "0": {"nearest_atoms_Å": {"N": [2.36, 2.39, 2.41, 2.45]}, "guest_off_its_site_Å": 0.26, "largest_move_of_a_host_atom_Å": 0.66, "the_cell's_moment_μB": 1, "moment_on_the_guest_μB": 0.06, "highest_filled_orbital": {"eV": 0.36, "percent_on_the_guest": 8}, "lowest_empty_orbital": {"eV": 0.97, "percent_on_the_guest": 12}}, "-1": {"nearest_atoms_Å": {"N": [2.41, 2.42, 2.42, 2.5]}, "guest_off_its_site_Å": 0.2, "largest_move_of_a_host_atom_Å": 0.74, "the_cell's_moment_μB": 0, "highest_filled_orbital": {"eV": 0.62, "percent_on_the_guest": 8}, "lowest_empty_orbital": {"eV": 3.42, "percent_on_the_guest": 1}}}}, "HSE06": {"moments_and_shares": "Hirshfeld's and Voronoi's, in our DFT code", "nearest_atoms_of_the_replaced_atom_Å": {"N": [1.95, 1.95, 1.95, 1.95]}, "by_charge": {"+1": {"nearest_atoms_Å": {"N": [2.37, 2.38, 2.4, 2.42]}, "guest_off_its_site_Å": 0.11, "largest_move_of_a_host_atom_Å": 0.52, "the_cell's_moment_μB": 2, "moment_on_the_guest_μB": 0.19, "highest_filled_orbital": {"eV": 0.06, "percent_on_the_guest": 6}, "lowest_empty_orbital": {"eV": 1.26, "percent_on_the_guest": 9}}, "0": {"nearest_atoms_Å": {"N": [2.33, 2.38, 2.4, 2.44]}, "guest_off_its_site_Å": 0.24, "largest_move_of_a_host_atom_Å": 0.61, "the_cell's_moment_μB": 1, "moment_on_the_guest_μB": 0.11, "highest_filled_orbital": {"eV": 0.33, "percent_on_the_guest": 8}, "lowest_empty_orbital": {"eV": 1.83, "percent_on_the_guest": 12}}, "-1": {"nearest_atoms_Å": {"N": [2.38, 2.4, 2.4, 2.47]}, "guest_off_its_site_Å": 0.18, "largest_move_of_a_host_atom_Å": 0.69, "the_cell's_moment_μB": 0, "highest_filled_orbital": {"eV": 0.57, "percent_on_the_guest": 8}, "lowest_empty_orbital": {"eV": 4.31, "percent_on_the_guest": 1}}}}, "DD-RSH-CAM": {"moments_and_shares": "Hirshfeld's and Voronoi's, in our DFT code", "nearest_atoms_of_the_replaced_atom_Å": {"N": [1.95, 1.95, 1.95, 1.95]}, "by_charge": {"+1": {"nearest_atoms_Å": {"N": [2.37, 2.38, 2.39, 2.41]}, "guest_off_its_site_Å": 0.14, "largest_move_of_a_host_atom_Å": 0.52, "the_cell's_moment_μB": 2, "moment_on_the_guest_μB": 0.2, "highest_filled_orbital": {"eV": 0.07, "percent_on_the_guest": 6}, "lowest_empty_orbital": {"eV": 2.18, "percent_on_the_guest": 10}}, "0": {"nearest_atoms_Å": {"N": [2.32, 2.39, 2.4, 2.43]}, "guest_off_its_site_Å": 0.24, "largest_move_of_a_host_atom_Å": 0.61, "the_cell's_moment_μB": 1, "moment_on_the_guest_μB": 0.11, "highest_filled_orbital": {"eV": 0.34, "percent_on_the_guest": 8}, "lowest_empty_orbital": {"eV": 2.79, "percent_on_the_guest": 13}}, "-1": {"nearest_atoms_Å": {"N": [2.38, 2.39, 2.4, 2.47]}, "guest_off_its_site_Å": 0.18, "largest_move_of_a_host_atom_Å": 0.7, "the_cell's_moment_μB": 0, "highest_filled_orbital": {"eV": 0.58, "percent_on_the_guest": 8}, "lowest_empty_orbital": {"eV": 4.84, "percent_on_the_guest": 1}}}}}, "structure": {"host": {"relaxed_in": "r²SCAN", "relaxed_by": "our DFT code", "cell": {"a": 3.184, "c": 5.184}, "sites": [["Ga", "2b", "1/3", "2/3", 0], ["N", "2b", "1/3", "2/3", 0.3768]], "starting_structure": "a calculated one from the Materials Project"}, "defect_in_r²SCAN": {"supercell_vectors_Å": [[9.552, 0.0, 0.0], [4.776, 8.272, 0.0], [0.0, 0.0, 10.369]], "the_16_nearest_atoms_from_the_guest_by_charge_Å": {"+1, not settled": [["N", -1.9, -1.13, -0.91], ["N", 0.13, 0.03, 2.41], ["N", 0.14, 2.25, -0.89], ["N", 2.02, -1.04, -0.86], ["Ga", -3.17, 0.04, -0.08], ["Ga", -1.52, -0.92, 2.65], ["Ga", -1.52, -2.81, -0.08], ["Ga", -1.5, 2.85, -0.08], ["N", 0.1, 0.02, -3.25], ["Ga", 1.74, -2.76, -0.08], ["Ga", 0.13, 1.93, 2.63], ["Ga", 1.78, -0.92, 2.64], ["Ga", 1.75, 2.83, -0.08], ["Ga", -1.54, -0.93, -2.8], ["Ga", 3.35, 0.04, -0.08], ["Ga", 0.12, 1.92, -2.78]], "0": [["N", -1.94, -1.06, -0.82], ["N", 2.1, -0.9, -0.72], ["N", 0.22, 2.29, -0.71], ["N", 0.22, 0.17, 2.43], ["Ga", -1.48, -2.71, 0.05], ["Ga", -3.12, 0.16, 0.05], ["N", 0.16, 0.13, -3.12], ["Ga", -1.41, -0.76, 2.75], ["Ga", -1.5, -0.82, -2.69], ["Ga", 1.84, -2.62, 0.05], ["Ga", -1.39, 2.95, 0.05], ["Ga", 1.83, -0.79, -2.6], ["Ga", 0.19, 2.04, -2.59], ["Ga", 1.82, -0.76, 2.74], ["Ga", 3.4, 0.18, 0.06], ["Ga", 0.21, 2.03, 2.73]], "-1": [["N", -1.89, -1.09, -1.01], ["N", 1.92, -1.07, -1.01], ["N", 0.03, 2.21, -1.01], ["N", 0.02, 0.01, 2.5], ["Ga", -1.63, -0.94, 2.56], ["Ga", 1.66, -0.94, 2.55], ["Ga", 0.02, 1.91, 2.55], ["Ga", -1.61, -2.77, -0.22], ["Ga", -3.2, -0.01, -0.22], ["Ga", 1.65, -2.76, -0.22], ["Ga", -1.56, 2.81, -0.21], ["Ga", 3.24, -0.01, -0.21], ["Ga", 1.61, 2.81, -0.21], ["Ga", -1.61, -0.93, -2.86], ["Ga", 0.02, 1.88, -2.86], ["Ga", 1.64, -0.92, -2.86]]}}}, "notes": {"on all the methods": ["Charges from +1 to −1 were calculated, in a supercell of 72 atoms whose images lie 9.6 Å apart. There, at one mean-value k-point, away from Γ, VASP relaxed 33 defect structures with PBEsol, and then, with r²SCAN, the best at each charge that the defect held. A relaxation stops, often at its first step in the second functional, once it is predicted to gain under 4 meV more in the first or 8 meV in the second (16 after its first step), and that gain is counted. One that runs out of steps may have up to 50 meV left. The size correction (after Kumagai and Oba) uses a static permittivity of 9.6 to 10.6 by axis. Of the structures in PBEsol, 20 began from random distortions, at charges of +1, 0 and −1. Where PBEsol left other forms near the best there, the lowest few were relaxed in r²SCAN too. Last, one in PBEsol began from the best structure of a nearby charge. That stage found no clearly lower state that is counted.", "Only the nearest neighbours are listed, so longer bonds may be left out.", "Every value leaves out spin–orbit coupling, which in r²SCAN hardly changes the host's gap.", "The host was relaxed with its symmetry kept. On a coarser k-mesh that both codes took, VASP's gap with the supercell's PAW files differs from our DFT code's in HSE06 by −0.009 eV (−0.3%), and in DD-RSH-CAM by −0.003 eV (−0.1%).", "DD-RSH-CAM's share of exact exchange comes from the electronic permittivity in r²SCAN, and wasn't made self-consistent. Fitted to the screening in the random-phase approximation on r²SCAN's bands, its inverse range is 1.44 Å⁻¹.", "The search can still miss a lower structure. In 91 settled defects of a random sample, twelve further random starting structures at each charge that they held lowered the least energy at some Fermi level by over 0.1 eV in 11, in r²SCAN's first supercell. The median of those falls was 0.4 eV (17% of the gap), and the largest 1.9 eV. Counting unstable charges too, 27 of 424 states fell by over 0.1 eV. This record's values include no such further random structures.", "To scale any error here, 0.1 eV is 3.1% of this crystal's gap in HSE06. The tests and other runs of ours that the methods' notes cite mostly used earlier builds of the programs."], "on r²SCAN": ["Aligned by the mean electrostatic potential, HSE06's valence-band top lies 0.56 eV below r²SCAN's, and its conduction-band bottom 0.32 eV above r²SCAN's, whose gap is 2.33 eV with the supercell's settings. Unless it is said below, a deep level stays put while those edges move, so its depth changes by that edge's shift.", "With r²SCAN, VASP also relaxed the states that are stable or nearly so in a larger supercell, of 140 atoms whose images lie 12.2 Å apart, and corrected them likewise. That changed their energies by −0.11 eV at +1, −0.21 eV at 0, −0.20 eV at 0 with the hole trapped, −0.33 eV at 0 with the hole trapped in another way and −0.46 eV at −1. The results include those changes, while the structures are the first cell's. Any other charge takes the change of the nearest one that was repeated without a trapped carrier. Counting from the valence-band top, the first cell alone gave (+1/0) at 0.77 eV; (0/−1) at 1.45 eV. A still larger cell might move (0/−1) and the formation energy by up to as much again, either way.", "At a charge of −1, it has 4 N at 2.41 to 2.50 Å, where Ga had 4 N at 1.95 Å, and one N atom has moved 0.7 Å away from the defect's site. At a charge of 0, with one unpaired electron and 45% of the atoms' spin on one N, it has 4 N at 2.36 to 2.45 Å, where Ga had 4 N at 1.95 Å, and lies 0.3 Å off the site. At a charge of +1, with two unpaired electrons and 67% of the atoms' spin on four N, it has 4 N at 2.39 to 2.42 Å, where Ga had 4 N at 1.95 Å.", "At a charge of 0 the defect can capture an electron from the conduction-band bottom, which frees 2.02 eV. The atoms then move, by 4.7 amu^½ Å in mass-weighted distance, and give 0.51 eV to phonons, so the emission peaks at 1.51 eV. That relaxation includes its change of −0.09 eV from the first supercell to the larger one in r²SCAN, since that cell changed the two charges' energies unequally. Of the first supercell's 0.60 eV, 0.18 eV is the correction for the cell's size, mostly for the ions' polarisation beyond it. The motion and its forces are only those within the cell. By the forces that set off that motion, the phonons' mean energy is 46 meV. That makes the band 0.36 eV wide at half its height in the cold, and 0.43 eV at 300 K. The two states' parabolas cross 1.1 eV up, which is the classical barrier to capture without light. Any error in HSE06's gap passes into these energies. Stiff modes rule the phonons' mean energy, and far softer ones the atoms' motion, so that Huang–Rhys factor can't be trusted. In our tests of an earlier version of this method in GaN, emission peaks were 0.15 to 0.9 eV too low, or 4 to 26% of its gap.", "The spin isn't settled, since in the first supercell, with no unpaired electrons the charge of +1 lies only about 0.14 eV higher than with two.", "N₂ is taken as no richer than at 1000 K and 1 bar, and all else is at 0 K.", "The supercell's shape and volume were held, and the strain around this Ba reaches its images, so the formation energies may be too high or too low.", "HSE06 often makes so wide a gap too narrow, by a few tenths of an eV or, in the widest, by over 2 eV, so levels may lie further from one edge or both than is given, and one just inside the true gap may be missed. The edges' error also passes into the formation energies of charged states, and of those with a shallow or localised carrier.", "The chemical potentials rest on energies at 0 K in r²SCAN, by our DFT code, of the elements, the host and any competing phases, each relaxed within its symmetry and searched for lower magnetic states in small cells. Those phases were picked from lists of known and predicted crystals by earlier calculations and learned potentials' estimates, so one may have been missed. Unmeasured cells that seem to be only the host with a little of the guest weren't counted."], "on HSE06": ["Our DFT code then relaxed the perfect cell and five of the defect's structures in HSE06, on the same lattice. The perfect cell's atoms hardly moved. The valence-band top and the gap of 3.21 eV are HSE06's by our DFT code for the crystal's own cell, whose atoms were relaxed likewise, but on a k-mesh and with its symmetry kept. That hardly changed the gap.", "At each structure's end our DFT code searched for a lower electronic state, with the net spin free. The atoms were held in that search, so it can miss a state that is lower only once they have moved. For the states that count it found none more than 0.03 eV lower.", "With r²SCAN, VASP also relaxed the states that are stable or nearly so in a larger supercell, of 140 atoms whose images lie 12.2 Å apart, and corrected them likewise. That changed their energies by −0.11 eV at +1, −0.21 eV at 0 and −0.46 eV at −1. HSE06 wasn't run in that cell, and its energies at those charges are given the same changes. A still larger cell might move a level by up to as much again, either way. Any other charge takes the change of the nearest one that was repeated without a trapped carrier. Where its own hole is spread and not trapped, that state takes the change of the one without it.", "As the Fermi level rises through the gap, the defect's charge goes from +1 to 0, then −1. (+1/0) lies 0.48 eV above the valence-band top and 2.73 eV below the conduction-band bottom. (0/−1) lies 1.02 eV above the valence-band top and 2.19 eV below the conduction-band bottom.", "Counting from the valence-band top, the study from r²SCAN's energies, in the same gap, has (+1/0) at 0.68 eV; (0/−1) at 1.20 eV.", "At a charge of −1, it has 4 N at 2.38 to 2.47 Å, where Ga had 4 N at 1.95 Å. At a charge of 0, with one unpaired electron and 58% of the atoms' spin on one N, it has 4 N at 2.33 to 2.44 Å, where Ga had 4 N at 1.95 Å. At a charge of +1, with two unpaired electrons and 62% of the atoms' spin on two N, it has 4 N at 2.37 to 2.42 Å, where Ga had 4 N at 1.95 Å.", "The defect's own relaxation in HSE06 gained 0.15 eV at +1, 0.04 eV at 0 and 0.03 eV at −1.", "At a charge of 0 the defect can capture an electron from the conduction-band bottom, which frees 2.19 eV. The atoms then move, by 4.3 amu^½ Å in mass-weighted distance, and give 0.67 eV to phonons, so the emission peaks at 1.52 eV. Of that relaxation, 0.18 eV is the correction for the cell's size, mostly for the ions' polarisation beyond it. The motion and its forces are only those within the cell. By the forces that set off that motion, the phonons' mean energy is 51 meV, and so the Huang–Rhys factor is 13. That makes the band 0.44 eV wide at half its height in the cold, and 0.50 eV at 300 K. The two states' parabolas cross 0.86 eV up, which is the classical barrier to capture without light. Any error in HSE06's gap passes into these energies. Stiff modes rule the phonons' mean energy, so the Huang–Rhys factor is a lower bound. This hybrid's light, as it's calculated here, wasn't checked against measurement.", "HSE06 often makes so wide a gap too narrow, by a few tenths of an eV or, in the widest, by over 2 eV, so levels may lie further from one edge or both than is given, and one just inside the true gap may be missed.", "The search can miss holes that are trapped on separate anions, and the hybrid was given a further start for them only where its notes say so, on one choice of atoms. So a state with several holes may lie lower than any here, by some tenths of an eV or more, which would move or add levels on the valence band's side."], "on DD-RSH-CAM": ["Our DFT code then relaxed the perfect cell and five of the defect's structures in DD-RSH-CAM, on the same lattice. The perfect cell's atoms hardly moved. The valence-band top and the gap of 3.63 eV are DD-RSH-CAM's by our DFT code for the crystal's own cell, whose atoms were relaxed likewise, but on a k-mesh and with its symmetry kept. That hardly changed the gap. DD-RSH-CAM's share of exact exchange falls from 100% at short range to 18% at long range, which is the inverse of the crystal's electronic permittivity, and is half way between at 0.3 Å.", "At each structure's end our DFT code searched for a lower electronic state, with the net spin free. The atoms were held in that search, so it can miss a state that is lower only once they have moved. For the states that count it found none more than 0.03 eV lower.", "With r²SCAN, VASP also relaxed the states that are stable or nearly so in a larger supercell, of 140 atoms whose images lie 12.2 Å apart, and corrected them likewise. That changed their energies by −0.11 eV at +1, −0.21 eV at 0 and −0.46 eV at −1. DD-RSH-CAM wasn't run in that cell, and its energies at those charges are given the same changes. A still larger cell might move a level by up to as much again, either way. Any other charge takes the change of the nearest one that was repeated without a trapped carrier. Where its own hole is spread and not trapped, that state takes the change of the one without it.", "Counting from the valence-band top, the study from r²SCAN's energies, in HSE06's gap of 3.2 eV, has (+1/0) at 0.68 eV; (0/−1) at 1.20 eV. That puts (+1/0) 2.54 eV and (0/−1) 2.02 eV below HSE06's conduction-band bottom.", "At a charge of −1, it has 4 N at 2.38 to 2.47 Å, where Ga had 4 N at 1.95 Å. At a charge of 0, with one unpaired electron and 66% of the atoms' spin on one N, it has 4 N at 2.32 to 2.43 Å, where Ga had 4 N at 1.95 Å. At a charge of +1, with two unpaired electrons and 69% of the atoms' spin on two N, it has 4 N at 2.37 to 2.41 Å, where Ga had 4 N at 1.95 Å.", "The defect's own relaxation in DD-RSH-CAM gained 0.28 eV at +1, 0.08 eV at 0 and 0.03 eV at −1.", "The atoms then move, by 4.2 amu^½ Å in mass-weighted distance, and give 0.75 eV to phonons, so the emission peaks at 1.40 eV. Of that relaxation, 0.18 eV is the correction for the cell's size, mostly for the ions' polarisation beyond it. The motion and its forces are only those within the cell. By the forces that set off that motion, the phonons' mean energy is 52 meV, and so the Huang–Rhys factor is 15. That makes the band 0.46 eV wide at half its height in the cold, and 0.53 eV at 300 K. The two states' parabolas cross 0.65 eV up, which is the classical barrier to capture without light. Any error in DD-RSH-CAM's gap passes into these energies. Stiff modes rule the phonons' mean energy, so the Huang–Rhys factor is a lower bound. This hybrid's light, as it's calculated here, wasn't checked against measurement.", "The search can miss holes that are trapped on separate anions, and the hybrid was given a further start for them only where its notes say so, on one choice of atoms. So a state with several holes may lie lower than any here, by some tenths of an eV or more, which would move or add levels on the valence band's side."]}, "run_times": ["HSE06 single point, with a search for lower states, in our DFT code (72 atoms): 183 s on 8 vCPUs (AMD EPYC).", "HSE06 relaxation, with a search for lower states, in our DFT code (72 atoms): 93 s on 8 vCPUs (AMD EPYC).", "HSE06 band edges of the host in our DFT code (4 atoms): 6 s on 16 vCPUs (AMD EPYC).", "HSE06 relaxation of the host's own cell in our DFT code (4 atoms): 14 s on 8 vCPUs (Intel Xeon).", "HSE06 band edges of the host in our DFT code (4 atoms): 13 s on 8 vCPUs (AMD EPYC).", "HSE06 relaxation, with a search for lower states, in our DFT code, 5 runs (72 atoms): 20 to 35 s each on one H200.", "DD-RSH-CAM single point, with a search for lower states, in our DFT code (72 atoms): 326 s on 8 vCPUs (AMD EPYC).", "DD-RSH-CAM relaxation, with a search for lower states, in our DFT code (72 atoms): 157 s on 8 vCPUs (AMD EPYC).", "DD-RSH-CAM band edges of the host in our DFT code (4 atoms): 7 s on 16 vCPUs (AMD EPYC).", "DD-RSH-CAM relaxation of the host's own cell in our DFT code (4 atoms): 15 s on 8 vCPUs (AMD EPYC).", "DD-RSH-CAM band edges of the host in our DFT code (4 atoms): 21 s on 8 vCPUs (Intel Xeon).", "DD-RSH-CAM relaxation, with a search for lower states, in our DFT code, 5 runs (72 atoms): 25 to 45 s each on one H200.", "HSE06 single point, with a search for lower states, in our DFT code (72 atoms): 9 s on one H200.", "DD-RSH-CAM single point, with a search for lower states, in our DFT code (72 atoms): 13 s on one H200.", "HSE06 single point of a reference in our DFT code, 2 runs (1 to 4 atoms): 30 to 38 s each on 8 vCPUs (AMD EPYC).", "r²SCAN single point, with a search for lower states, in our DFT code, 4 runs (72 atoms): 39 to 369 s each on 8 vCPUs (AMD EPYC, Intel Xeon).", "r²SCAN single point of a reference in our DFT code, 2 runs (1 to 4 atoms): 4 s each on 8 vCPUs (AMD EPYC).", "G₀W₀ of the host in our DFT code (4 atoms): 4 s on 32 vCPUs (AMD EPYC).", "G₀W₀ of a doped supercell in our DFT code (72 atoms): 45 s on 16 vCPUs (AMD EPYC)."]}